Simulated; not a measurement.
{"formula": "Al8SbAs7", "space_group": "F-43m", "property": "a dopant's or impurity's charge states, levels and formation energy", "of": {"defect": "interstitial W"}, "series": ["Guests between the atoms in Al8SbAs7 (F-43m)", "W between the atoms in different crystals"], "results": {"r²SCAN": {"method": {"name": "r²SCAN supercell at one k-point, searched from several starting structures in PBEsol, corrected for its size, and set against HSE06's band edges, with the energies of the states that are stable or nearly so from a larger supercell of 128 atoms at four k-points", "program": "VASP 6.6.1 for the supercells and the alignment of the band edges, and our DFT code for the host's permittivities, gap in HSE06 and competing phases, with our own scripts for the search, the relaxations and the size correction", "known_error": "As it's run here, against 10 measured levels of interstitials (all in Si or Ge), this method was 0.08 eV off on average, or 7% of the gap (18% at worst), where guessing mid-gap is 27% off. Any that it didn't find in the gap (2) count as at its edge. That passed our mark. As it's run here, against 33 measured levels of 4d and 5d metals on a site (21 in Si or Ge), this method was 0.18 eV off on average, or 14% of the gap (35% at worst), and mostly too high, where guessing mid-gap is 26% off. Any that it didn't find in the gap (5) count as at its edge. That passed our mark. The tests of the method as it's run here weren't blind: the calculation, and our rules for which values count, were refined after results on those cases had been seen, though nothing was fitted to them. Formation energies were checked only for 8 interstitial 3d metals in Si, and were 0.43 eV (16%) from measured ones on average, and mostly too low.", "formation_energies": "They are VASP's, all lowered by 0.03 eV, which is our DFT code's difference from it on single points at a charge of +1, each with its own elements. That is because VASP's PAW files here are lighter."}, "values": {"host_band_gap_in_HSE06_eV": 1.65, "stable_charges": [2, 1, 0], "further_charges_may_be_stable": true, "transition_levels": [{"charges": "+2/+1", "above_valence_band_eV": 0.37, "below_conduction_band_eV": 1.28}, {"charges": "+1/0", "above_valence_band_eV": 1.06, "below_conduction_band_eV": 0.6}], "formation_energy_with_fermi_level_at_valence_band_top_eV": {"+3": 2.9, "+2": 2.77, "+1": 3.14, "0": 4.2}, "formation_energy_with_fermi_level_in_mid_gap_eV": 3.97, "growth_for_these_energies": {"favours_the_defect": "most", "chemical_potentials_from_elements_at_0_K_eV": {"W": 0.0}, "in_equilibrium_with": ["elemental W"]}, "unpaired_electrons": {"+2": 2, "+1": 1, "0": 0}, "capture_of_a_carrier": {"check_of_the_relaxation_energy": {"method": "r²SCAN in VASP, on its own structures, corrected for each cell's size", "in_the_first_supercell_at_one_k_point_eV": 0.15, "in_128_atoms_with_four_k_points_eV": 0.15}, "charge_before": 0, "captures": "hole", "zero_phonon_line_eV": 1.06, "relaxation_energy_eV": 0.15, "mean_phonon_energy_meV": 38, "huang_rhys_factor": 4.1, "classical_barrier_to_nonradiative_capture_eV": 1.32, "emission_peak_if_radiative_eV": 0.9, "emission_width_at_300_K_eV": 0.23}}, "bader_charges": {"method": "Bader's partition of r²SCAN's density in our DFT code, on VASP's structures and spins, in units of e. They are usually much smaller than formal charges.", "by_the_cell's_charge": {"+2": {"guest": 0.0, "nearest_neighbours": [{"element": "Al", "count": 4, "mean_charge": 2.09, "in_the_perfect_crystal": 2.08}, {"element": "Sb", "count": 1, "mean_charge": -1.65, "in_the_perfect_crystal": -1.97}, {"element": "As", "count": 5, "mean_charge": -1.92, "in_the_perfect_crystal": -2.09}]}, "+1": {"guest": -0.34, "nearest_neighbours": [{"element": "Al", "count": 4, "mean_charge": 2.09, "in_the_perfect_crystal": 2.08}, {"element": "Sb", "count": 1, "mean_charge": -1.72, "in_the_perfect_crystal": -1.97}, {"element": "As", "count": 5, "mean_charge": -1.96, "in_the_perfect_crystal": -2.09}]}, "0": {"guest": -0.66, "nearest_neighbours": [{"element": "Al", "count": 4, "mean_charge": 2.1, "in_the_perfect_crystal": 2.08}, {"element": "Sb", "count": 1, "mean_charge": -1.81, "in_the_perfect_crystal": -1.97}, {"element": "As", "count": 5, "mean_charge": -1.98, "in_the_perfect_crystal": -2.09}]}}}, "second_code": {"method": "Our DFT code repeated the stable states in r²SCAN as single points on VASP's structures and spins, with its own PAW files and its own energies of the elements. It then searched each for a lower electronic state, with the spin free and the atoms held. The structures, the band edges, any change in a larger supercell and any hydrogen-like estimate are taken from the first calculation, so those aren't checked.", "levels_above_valence_band": {"(+2/+1)": {"VASP_eV": 0.37, "dft_eV": 0.39, "difference_as_percent_of_the_gap": 1.1}, "(+1/0)": {"VASP_eV": 1.06, "dft_eV": 1.07, "difference_as_percent_of_the_gap": 0.8}}, "formation_energy_from_the_elements_in_mid_gap": {"VASP_eV": 4.0, "dft_eV": 3.97, "difference_as_percent": -0.7}, "search_by_charge": {"+2": "It found no state more than 0.05 eV lower.", "+1": "It found no state more than 0.05 eV lower.", "0": "It found no state more than 0.05 eV lower."}}, "g0w0": {"method": "Our DFT code ran G₀W₀ from r²SCAN, without spin–orbit coupling, on the host's own cell, with a k-mesh of 2×2×2, and on the defect's closed shells, with the supercell's 64 sites and one k-point. A closed shell's quasiparticle gives the level with the atoms held, and our own code corrects that for the cell's size, taking its charge as a point. VASP's energy of the relaxation that follows is added where an electron leaves, and subtracted where one arrives. A level that takes several electrons at once is the mean of its steps. These levels weren't converged in the cell's size or checked against measurements, and a d or f level can depend strongly on the functional from which G₀W₀ starts.", "host's_gap_eV": 1.96, "levels": {"(+1/0)": {"r²SCAN's_level_as_percent_of_HSE06's_gap": 64, "G₀W₀'s_level_above_its_valence_band_eV": 1.15, "as_percent_of_its_gap": 59, "steps": [{"from_charge": 0, "to_charge": 1, "G₀W₀'s_level_with_the_atoms_held_eV": 0.97, "r²SCAN's_relaxation_energy_eV": 0.15, "further_fall_to_the_orientation_as_found_eV": 0.06, "note": "That relaxation is to the final state as relaxed again from its copy nearest the initial structure. The further fall is probably an artefact of this supercell and its k-point. It enters the level as a relaxation does, since the larger supercell's change counts from the orientation as found.", "change_in_a_larger_supercell_eV": -0.03}]}}}}, "HSE06": {"method": {"name": "HSE06 supercell at one k-point, with the atoms relaxed from where r²SCAN left them after a search in PBEsol, and corrected for its size, with r²SCAN's changes of energy in a larger supercell of 128 atoms at four k-points", "program": "Our DFT code, after the semilocal runs in VASP 6.6.1, with our own scripts for the search, the relaxations and the size correction", "known_error": "As it's run here, against 9 measured levels of interstitials (all in Si or Ge), this method was 0.13 eV off on average, or 12% of the gap (28% at worst), where guessing mid-gap is 26% off. Any that it didn't find in the gap (2) count as at its edge. That missed our pass mark, since it lacked over a fifth of the levels. It gave no value for 1 more. As it's run here, against 33 measured levels of 4d and 5d metals on a site (21 in Si or Ge), this method was 0.12 eV off on average, or 10% of the gap (32% at worst), and mostly too high, where guessing mid-gap is 26% off. Any that it didn't find in the gap (6) count as at its edge. That passed our mark. The tests of the method as it's run here weren't blind: the calculation, and our rules for which values count, were refined after results on those cases had been seen, though nothing was fitted to them."}, "values": {"host_band_gap_eV": 1.66, "stable_charges": [2, 1, 0], "further_charges_may_be_stable": true, "transition_levels": [{"charges": "+2/+1", "above_valence_band_eV": 0.35, "below_conduction_band_eV": 1.31}, {"charges": "+1/0", "above_valence_band_eV": 1.02, "below_conduction_band_eV": 0.64}], "capture_of_a_carrier": {"check_of_the_relaxation_energy": {"method": "r²SCAN in VASP, on its own structures, corrected for each cell's size", "in_the_first_supercell_at_one_k_point_eV": 0.15, "in_128_atoms_with_four_k_points_eV": 0.15}, "charge_before": 0, "captures": "hole", "zero_phonon_line_eV": 1.02, "relaxation_energy_eV": 0.14, "mean_phonon_energy_meV": 39, "huang_rhys_factor": 3.7, "classical_barrier_to_nonradiative_capture_eV": 1.33, "emission_peak_if_radiative_eV": 0.88, "emission_width_at_300_K_eV": 0.22}}}, "DD-RSH-CAM": {"method": {"name": "DD-RSH-CAM supercell at one k-point, with the atoms relaxed from where r²SCAN left them after a search in PBEsol, and corrected for its size, with r²SCAN's changes of energy in a larger supercell of 128 atoms at four k-points", "program": "Our DFT code, after the semilocal runs in VASP 6.6.1, with our own scripts for the search, the relaxations and the size correction", "known_error": "As it's run here, against 9 measured levels of interstitials (all in Si or Ge), this method was 0.23 eV off on average, or 20% of the gap (54% at worst), and mostly too high, where guessing mid-gap is 26% off. Any that it didn't find in the gap (2) count as at its edge. That missed our pass mark, since it lacked over a fifth of the levels. It gave no value for 1 more. As it's run here, against 31 measured levels of 4d and 5d metals on a site (21 in Si or Ge), this method was 0.17 eV off on average, or 13% of the gap (32% at worst), and mostly too high, where guessing mid-gap is 25% off. Any that it didn't find in the gap (6) count as at its edge. That passed our mark. It gave no value for 2 more. The tests of the method as it's run here weren't blind: the calculation, and our rules for which values count, were refined after results on those cases had been seen, though nothing was fitted to them."}, "values": {"host_band_gap_eV": 1.78, "stable_charges": [2, 1, 0], "further_charges_may_be_stable": true, "transition_levels": [{"charges": "+2/+1", "above_valence_band_eV": 0.42, "below_conduction_band_eV": 1.36}, {"charges": "+1/0", "above_valence_band_eV": 1.08, "below_conduction_band_eV": 0.71}], "capture_of_a_carrier": {"check_of_the_relaxation_energy": {"method": "r²SCAN in VASP, on its own structures, corrected for each cell's size", "in_the_first_supercell_at_one_k_point_eV": 0.15, "in_128_atoms_with_four_k_points_eV": 0.15}, "charge_before": 0, "captures": "hole", "zero_phonon_line_eV": 1.08, "relaxation_energy_eV": 0.14, "mean_phonon_energy_meV": 40, "huang_rhys_factor": 3.7, "classical_barrier_to_nonradiative_capture_eV": 1.5, "emission_peak_if_radiative_eV": 0.93, "emission_width_at_300_K_eV": 0.22}}}}, "agreement": "The functionals r²SCAN, HSE06 and DD-RSH-CAM agree that this defect can turn positive (a donor level), and that it is stable at a charge of +2, +1 and 0. A level counts here however deep it is, and needn't dope the crystal. Further charges may be stable in each. Of the levels that can be compared, (+2/+1) differs most: r²SCAN, HSE06 and DD-RSH-CAM put it 22%, 21% and 24% of the way up their gaps, and differ by 3% of the gap. These results aren't independent: the hybrids start from r²SCAN's structures and spins, or from each other's, and try no other charge, and r²SCAN takes HSE06's band edges.", "formation_energy_from_the_elements_in_mid_gap": {"about": "The guest comes from its element at 0 K, and any atom that it replaces returns to its own, so no compound limits their chemical potentials. The Fermi level is in the middle of HSE06's gap, and each method has its own lowest charge there. The elements have r²SCAN's structures and magnetic orders in each method, but for weak moments and moves worth under 0.05 eV, and any change that r²SCAN found in a larger supercell is added in each. Unless it's noted otherwise, the r²SCAN and rev-vdW-DF2 values are VASP's, shifted by our DFT code's difference from it on single points in r²SCAN. The HSE06 value comes from the same code and supercells as its levels, with no dispersion forces. The rev-vdW-DF2 value comes from single points in VASP on r²SCAN's structures and spins, at each charge within 0.5 eV of the lowest in r²SCAN. HSE06's and rev-vdW-DF2's formation energies haven't been checked against measurements. HSE06's value rests on elemental W, and a hybrid is poorly suited to a metal with partly filled d bands.", "r²SCAN": {"program": "VASP, shifted towards our DFT code", "charge": 1, "energy_eV": 3.97}, "HSE06": {"program": "our DFT code", "charge": 1, "energy_eV": 3.95, "by_charge_with_fermi_level_at_valence_band_top_eV": {"+2": 2.77, "+1": 3.12, "0": 4.14}}, "rev-vdW-DF2": {"program": "VASP, shifted towards our DFT code", "charge": 1, "energy_eV": 4.0}, "agreement": {"on_the_sign": "they agree", "spread_eV": 0.05, "spread_as_percent_of_the_mean_size": 1}}, "explaining_quantities": {"about": "These are for the first supercell, and the charges that came out stable, except those whose energy is only an estimate. Each functional relaxes from the last one's structure, and stops once it's predicted to gain under 8 meV more (16 in r²SCAN, after its first step), so distances may be a few hundredths of an Å off its own minimum, or still the last one's. One k-point can split bonds that should be equal, by as much as 6% for a soft centre in a narrow gap, and so a splitting of that size doesn't show a real distortion. A guest's move off its site may be false too. Orbitals are Kohn–Sham ones at the supercell's one k-point, which misses the band edges, and count from that functional's own valence-band top with no correction for the cell's charge, so they aren't transition levels. The nearest atoms needn't all be bonded.", "host_band_edges_on_r²SCAN's_structure_with_the_mean_potentials_aligned": {"r²SCAN": {"valence_band_top_eV": 0.0, "conduction_band_bottom_eV": 1.37}, "HSE06": {"valence_band_top_eV": -0.25, "conduction_band_bottom_eV": 1.4}}, "host_static_permittivity_in_r²SCAN_principal_values": [10.5, 10.5, 10.5], "r²SCAN": {"moments_and_shares": "within VASP's atomic spheres", "by_charge": {"+2": {"nearest_atoms_Å": {"Al": [2.61, 2.67, 2.67, 2.67], "As": [2.84, 2.84, 2.84, 2.85, 2.85], "Sb": [2.86]}, "largest_move_of_a_host_atom_Å": 0.18, "the_cell's_moment_μB": 2, "moment_on_the_guest_μB": 1.34, "highest_filled_orbital": {"eV": 0.13, "percent_on_the_guest": 71}, "lowest_empty_orbital": {"eV": 0.73, "percent_on_the_guest": 71}}, "+1": {"nearest_atoms_Å": {"Al": [2.57, 2.58, 2.66, 2.66], "As": [2.85, 2.85, 2.86, 2.86, 2.9], "Sb": [2.86]}, "largest_move_of_a_host_atom_Å": 0.14, "the_cell's_moment_μB": 1, "moment_on_the_guest_μB": 0.66, "highest_filled_orbital": {"eV": 0.39, "percent_on_the_guest": 69}, "lowest_empty_orbital": {"eV": 1.1, "percent_on_the_guest": 71}}, "0": {"nearest_atoms_Å": {"Al": [2.56, 2.57, 2.57, 2.6], "As": [2.85, 2.85, 2.86, 2.86, 2.87], "Sb": [2.93]}, "largest_move_of_a_host_atom_Å": 0.1, "the_cell's_moment_μB": 0, "highest_filled_orbital": {"eV": 0.76, "percent_on_the_guest": 72}, "lowest_empty_orbital": {"eV": 1.82, "percent_on_the_guest": 12}}}}, "HSE06": {"moments_and_shares": "Hirshfeld's and Voronoi's, in our DFT code", "by_charge": {"+2": {"nearest_atoms_Å": {"Al": [2.63, 2.68, 2.68, 2.69], "As": [2.81, 2.83, 2.83, 2.84, 2.84], "Sb": [2.85]}, "largest_move_of_a_host_atom_Å": 0.2, "the_cell's_moment_μB": 2, "moment_on_the_guest_μB": 1.31, "highest_filled_orbital": {"eV": 0.06, "percent_on_the_guest": 43}, "lowest_empty_orbital": {"eV": 1.23, "percent_on_the_guest": 43}}, "+1": {"nearest_atoms_Å": {"Al": [2.57, 2.59, 2.68, 2.68], "As": [2.84, 2.84, 2.84, 2.85, 2.88], "Sb": [2.85]}, "largest_move_of_a_host_atom_Å": 0.16, "the_cell's_moment_μB": 1, "moment_on_the_guest_μB": 0.65, "highest_filled_orbital": {"eV": 0.35, "percent_on_the_guest": 41}, "lowest_empty_orbital": {"eV": 1.58, "percent_on_the_guest": 39}}, "0": {"nearest_atoms_Å": {"Al": [2.57, 2.57, 2.57, 2.61], "As": [2.84, 2.84, 2.85, 2.85, 2.86], "Sb": [2.92]}, "largest_move_of_a_host_atom_Å": 0.11, "the_cell's_moment_μB": 0, "highest_filled_orbital": {"eV": 0.72, "percent_on_the_guest": 43}, "lowest_empty_orbital": {"eV": 2.12, "percent_on_the_guest": 2}}}}, "DD-RSH-CAM": {"moments_and_shares": "Hirshfeld's and Voronoi's, in our DFT code", "by_charge": {"+2": {"nearest_atoms_Å": {"Al": [2.63, 2.69, 2.69, 2.69], "As": [2.81, 2.83, 2.83, 2.84, 2.84], "Sb": [2.85]}, "largest_move_of_a_host_atom_Å": 0.2, "the_cell's_moment_μB": 2, "moment_on_the_guest_μB": 1.35, "highest_filled_orbital": {"eV": 0.03, "percent_on_the_guest": 42}, "lowest_empty_orbital": {"eV": 1.41, "percent_on_the_guest": 41}}, "+1": {"nearest_atoms_Å": {"Al": [2.57, 2.59, 2.68, 2.68], "As": [2.84, 2.84, 2.84, 2.84, 2.88], "Sb": [2.85]}, "largest_move_of_a_host_atom_Å": 0.16, "the_cell's_moment_μB": 1, "moment_on_the_guest_μB": 0.67, "highest_filled_orbital": {"eV": 0.29, "percent_on_the_guest": 40}, "lowest_empty_orbital": {"eV": 1.74, "percent_on_the_guest": 37}}, "0": {"nearest_atoms_Å": {"Al": [2.57, 2.57, 2.57, 2.61], "As": [2.84, 2.84, 2.85, 2.85, 2.86], "Sb": [2.92]}, "largest_move_of_a_host_atom_Å": 0.11, "the_cell's_moment_μB": 0, "highest_filled_orbital": {"eV": 0.64, "percent_on_the_guest": 42}, "lowest_empty_orbital": {"eV": 2.23, "percent_on_the_guest": 2}}}}}, "structure": {"host": {"relaxed_in": "r²SCAN", "relaxed_by": "our DFT code", "cell": {"a": 11.485}, "sites": [["Al", "16e", 0.13, 0.13, 0.13], ["Al", "16e", 0.6246, 0.6246, 0.6246], ["Sb", "4a", 0, 0, 0], ["As", "4b", 0.5, 0.5, 0.5], ["As", "24g", 0.5005, 0.25, 0.25]], "starting_structure": "an ordered model of a disordered alloy, made by putting other elements into a structure from the Materials Project or the Crystallography Open Database and relaxing it with the learned potential PET-OMat"}, "defect_in_r²SCAN": {"supercell_vectors_Å": [[0.0, 11.485, 0.0], [-11.485, 0.0, 0.0], [0.0, 0.0, 11.485]], "the_16_nearest_atoms_from_the_guest_by_charge_Å": {"+2": [["Al", 1.57, 1.57, -1.37], ["Al", -1.6, -1.6, -1.4], ["Al", -1.54, 1.54, 1.54], ["Al", 1.54, -1.54, 1.54], ["As", -0.01, -0.01, 2.84], ["As", -2.84, 0.01, 0.02], ["As", 0.01, -2.84, 0.02], ["As", 2.85, -0.04, 0.03], ["As", -0.04, 2.85, 0.04], ["Sb", -0.02, -0.02, -2.86], ["Al", 4.24, 1.51, 1.4], ["Al", 1.52, 4.24, 1.4], ["Al", -4.25, -1.53, 1.41], ["Al", -1.53, -4.25, 1.41], ["Al", 1.45, 1.45, 4.3], ["Al", -4.31, 1.46, -1.44]], "+1": [["Al", 1.47, 1.5, -1.47], ["Al", -1.47, 1.53, 1.47], ["Al", -1.59, -1.41, -1.59], ["Al", 1.6, -1.41, 1.59], ["As", 0.01, 0.0, 2.85], ["As", -2.85, -0.01, -0.01], ["Sb", 0.01, -2.86, 0.0], ["As", 2.86, -0.01, 0.0], ["As", 0.0, -0.01, -2.86], ["As", 0.0, 2.9, 0.0], ["Al", -4.23, 1.38, -1.52], ["Al", 1.53, 1.38, 4.23], ["Al", 4.24, 1.38, 1.52], ["Al", -1.52, 1.38, -4.24], ["Al", -1.44, -1.45, 4.3], ["Al", 4.31, -1.46, -1.45]], "0": [["Al", 1.5, 1.5, -1.42], ["Al", 1.47, -1.48, 1.5], ["Al", -1.49, 1.47, 1.5], ["Al", -1.53, -1.53, -1.44], ["As", 2.85, -0.03, -0.01], ["As", -0.03, 2.85, -0.01], ["As", -2.86, 0.02, -0.03], ["As", 0.02, -2.86, -0.03], ["As", 0.0, 0.0, 2.87], ["Sb", -0.01, -0.01, -2.93], ["Al", 4.23, 1.49, 1.35], ["Al", 1.49, 4.23, 1.36], ["Al", -1.5, -4.24, 1.35], ["Al", -4.24, -1.5, 1.35], ["Al", 1.44, 1.44, 4.28], ["Al", -1.44, -1.44, 4.28]]}}}, "notes": {"on all the methods": ["Charges from +4 to 0 were calculated, in a supercell of 64 atoms whose images lie 11.5 Å apart. There, at one mean-value k-point, away from Γ, VASP relaxed 144 defect structures with PBEsol, and then, with r²SCAN, the best at each charge that the defect held. A relaxation stops, often at its first step in the second functional, once it is predicted to gain under 4 meV more in the first or 8 meV in the second (16 after its first step), and that gain is counted. One that runs out of steps may have up to 50 meV left. The size correction (after Kumagai and Oba) uses a static permittivity of 10.5. Of the structures in PBEsol, 96 began from random places, at charges of +3, +2, +1 and 0. An earlier best structure at each such charge was also relaxed further in PBEsol, towards a tolerance of 0.2 meV. Where PBEsol left other forms near the best there, the lowest few were relaxed in r²SCAN too. That stage, with its finds carried to nearby charges, lowered the first supercell's own state by 0.06 eV at +1.", "Only its likeliest places and some random ones were calculated, so a lower one may have been missed.", "A guest that takes a host atom's site, and leaves that atom between the others, can count as this defect too, but the search often misses such forms. The values aren't compared with those of the two as separate defects, which may cost less.", "Only the nearest neighbours are listed, so longer bonds may be left out.", "Every value leaves out spin–orbit coupling, which in r²SCAN narrows the host's gap by 0.13 eV (9%). It is strong in the 5d shell of W, so any level or spin that involves that shell is less sure.", "The host was relaxed with its symmetry kept. On a coarser k-mesh that both codes took, VASP's gap with the supercell's PAW files differs from our DFT code's in HSE06 by +0.020 eV (+1.2%), and in DD-RSH-CAM by +0.085 eV (+4.8%). The conduction-band bottom is set by our DFT code's gap, so depths below it from VASP's cells would change by as much against VASP's own.", "DD-RSH-CAM's share of exact exchange comes from the electronic permittivity in r²SCAN, and wasn't made self-consistent. Fitted to the screening in the random-phase approximation on r²SCAN's bands, its inverse range is 1.18 Å⁻¹.", "The search can still miss a lower structure. In 91 settled defects of a random sample, twelve further random starting structures at each charge that they held lowered the least energy at some Fermi level by over 0.1 eV in 11, in r²SCAN's first supercell. The median of those falls was 0.4 eV (17% of the gap), and the largest 1.9 eV. Counting unstable charges too, 27 of 424 states fell by over 0.1 eV. This record's search had one more round than was tested there, and how often that still misses a structure wasn't measured.", "At a charge of +1, the search's last stage replaced its earlier state, for a gain of under 0.5 eV. That earlier state could still be the lower in a larger supercell or a hybrid.", "To scale any error here, 0.1 eV is 6% of this crystal's gap in HSE06. The tests and other runs of ours that the methods' notes cite mostly used earlier builds of the programs."], "on r²SCAN": ["Aligned by the mean electrostatic potential, HSE06's valence-band top lies 0.25 eV below r²SCAN's, and its conduction-band bottom 0.03 eV above r²SCAN's, whose gap is 1.37 eV with the supercell's settings. Unless it is said below, a deep level stays put while those edges move, so its depth changes by that edge's shift.", "With r²SCAN, VASP also relaxed the states that are stable or nearly so in a larger supercell, of 128 atoms whose images lie 16.2 Å apart, and corrected them likewise. That changed their energies by +0.04 eV at +3, +0.04 eV at +2, +0.07 eV at +1 and +0.03 eV at 0. In that cell they and the perfect crystal were last relaxed with four k-points in place of one, which by itself changed their energies by up to 0.03 eV. The results include those changes, while the structures and the relaxation that follows a capture are the first cell's. Any other charge takes the change of the nearest one that was repeated. Counting from the valence-band top, the first cell alone gave (+2/+1) at 0.35 eV; (+1/0) at 1.09 eV.", "At a charge of +2, with two unpaired electrons and 85% of the atoms' spin on one W, it has 4 Al at 2.61 to 2.67 Å, 5 As at 2.85 Å and 1 Sb at 2.86 Å. At a charge of +1, with one unpaired electron and 79% of the atoms' spin on one W, it has 4 Al at 2.57 to 2.66 Å, 5 As at 2.85 to 2.90 Å and 1 Sb at 2.86 Å. At a charge of 0, it has 4 Al at 2.56 to 2.60 Å, 5 As at 2.86 Å and 1 Sb at 2.93 Å.", "At a charge of 0 the defect can capture a hole from the valence-band top, which frees 1.06 eV. The atoms then move, by 1.7 amu^½ Å in mass-weighted distance, and give 0.15 eV to phonons, so the emission peaks at 0.90 eV. Of that relaxation, 0.04 eV is the correction for the cell's size, mostly for the ions' polarisation beyond it. The motion and its forces are only those within the cell. By the forces that set off that motion, the phonons' mean energy is 38 meV, and so the Huang–Rhys factor is 4.1. That makes the band 0.18 eV wide at half its height in the cold, and 0.23 eV at 300 K. The two states' parabolas cross 1.3 eV up, which is the classical barrier to capture without light. Any error in HSE06's gap passes into these energies. The two charges' structures weren't found in matching places and orientations, and copies that are alike in the crystal can differ in energy in this supercell at its one k-point. So the final state was relaxed again from its copy nearest the initial structure, and ended 0.06 eV higher. The forces lead towards that copy, so the relaxation and distance above are to it. Stiff modes rule the phonons' mean energy, so the Huang–Rhys factor is a lower bound. This isn't the light of a transition within W's own d or f shells, which wasn't calculated. In our tests of an earlier version of this method in GaN, emission peaks were 0.15 to 0.9 eV too low, or 4 to 26% of its gap.", "Where W has a partly filled d or f shell, its levels are less sure, since r²SCAN misplaces such a shell. No run was made at a negative charge, since the search stops where PBEsol shows no level of the defect's own for more electrons, so such a state isn't ruled out.", "With the Fermi level at the valence-band top, the formation energy is 3.83 eV at a charge of +4. By these runs that charge is never stable, and in a larger cell the defect may not keep it.", "The size correction reaches 1.7 eV in the first supercell, so the energy at a charge of +3 is less sure.", "The chemical potentials rest on energies at 0 K in r²SCAN, by our DFT code, of the elements, the host and any competing phases, each relaxed within its symmetry and searched for lower magnetic states in small cells. Those phases were picked from lists of known and predicted crystals by earlier calculations and learned potentials' estimates, so one may have been missed. Unmeasured cells that seem to be only the host with a little of the guest weren't counted."], "on HSE06": ["Our DFT code then relaxed the perfect cell and five of the defect's structures in HSE06, on the same lattice. The perfect cell's atoms moved by up to 0.01 Å, which gained 0.00 eV, and the defect's structures were given the same moves beforehand. The valence-band top and the gap of 1.66 eV are HSE06's by our DFT code for the crystal's own cell, whose atoms were relaxed likewise, but on a k-mesh and with its symmetry kept. That widened the gap by 0.01 eV.", "At each structure's end our DFT code searched for a lower electronic state, with the net spin free. The atoms were held in that search, so it can miss a state that is lower only once they have moved. For the states that count it found none more than 0.03 eV lower.", "With r²SCAN, VASP also relaxed the states that are stable or nearly so in a larger supercell, of 128 atoms whose images lie 16.2 Å apart, and corrected them likewise. That changed their energies by +0.04 eV at +3, +0.04 eV at +2, +0.07 eV at +1 and +0.03 eV at 0. In that cell they and the perfect crystal were last relaxed with four k-points in place of one, which by itself changed their energies by up to 0.03 eV. HSE06 wasn't run in that cell, and its energies at those charges are given the same changes. Any other charge takes the change of the nearest one that was repeated.", "As the Fermi level rises through the gap, the defect's charge goes from +2 to +1, then 0. (+2/+1) lies 0.35 eV above the valence-band top and 1.31 eV below the conduction-band bottom. (+1/0) lies 1.02 eV above the valence-band top and 0.64 eV below the conduction-band bottom. No negative state was found to be stable in the gap.", "Counting from the valence-band top, the study from r²SCAN's energies, in HSE06's gap of 1.65 eV on r²SCAN's structure, has (+2/+1) at 0.37 eV; (+1/0) at 1.06 eV.", "At a charge of +2, with two unpaired electrons and 65% of the atoms' spin on one W, it has 4 Al at 2.63 to 2.69 Å, 5 As at 2.81 to 2.84 Å and 1 Sb at 2.85 Å. At a charge of +1, with one unpaired electron and 64% of the atoms' spin on one W, it has 4 Al at 2.57 to 2.68 Å, 5 As at 2.84 to 2.88 Å and 1 Sb at 2.85 Å. At a charge of 0, it has 4 Al at 2.57 to 2.61 Å, 5 As at 2.85 Å and 1 Sb at 2.92 Å.", "The defect's own relaxation in HSE06 gained 0.04 eV at +4, 0.03 eV at +3, 0.02 eV at +2, 0.02 eV at +1 and 0.02 eV at 0.", "At a charge of 0 the defect can capture a hole from the valence-band top, which frees 1.02 eV. The atoms then move, by 1.5 amu^½ Å in mass-weighted distance, and give 0.14 eV to phonons, so the emission peaks at 0.88 eV. Of that relaxation, 0.04 eV is the correction for the cell's size, mostly for the ions' polarisation beyond it. The motion and its forces are only those within the cell. By the forces that set off that motion, the phonons' mean energy is 39 meV, and so the Huang–Rhys factor is 3.7. That makes the band 0.18 eV wide at half its height in the cold, and 0.22 eV at 300 K. The two states' parabolas cross 1.3 eV up, which is the classical barrier to capture without light. Any error in HSE06's gap passes into these energies. The two charges' structures weren't found in matching places and orientations, and copies that are alike in the crystal can differ in energy in this supercell at its one k-point. So the final state was relaxed again from its copy nearest the initial structure, and ended 0.05 eV higher. The forces lead towards that copy, so the relaxation and distance above are to it. Stiff modes rule the phonons' mean energy, so the Huang–Rhys factor is a lower bound. This isn't the light of a transition within W's own d or f shells, which wasn't calculated. This hybrid's light, as it's calculated here, wasn't checked against measurement.", "Where W has a partly filled d or f shell, its levels are less sure, since its starting structures and spins come from semilocal functionals, and a hybrid too can misplace such a shell. No run was made at a negative charge, since the search stops where PBEsol shows no level of the defect's own for more electrons, so such a state isn't ruled out."], "on DD-RSH-CAM": ["Our DFT code then relaxed the perfect cell and five of the defect's structures in DD-RSH-CAM, on the same lattice. The perfect cell's atoms moved by up to 0.01 Å, which gained 0.00 eV, and the defect's structures were given the same moves beforehand. The valence-band top and the gap of 1.78 eV are DD-RSH-CAM's by our DFT code for the crystal's own cell, whose atoms were relaxed likewise, but on a k-mesh and with its symmetry kept. That hardly changed the gap. DD-RSH-CAM's share of exact exchange falls from 100% at short range to 12% at long range, which is the inverse of the crystal's electronic permittivity, and is half way between at 0.4 Å.", "At each structure's end our DFT code searched for a lower electronic state, with the net spin free. The atoms were held in that search, so it can miss a state that is lower only once they have moved. For the states that count it found none more than 0.03 eV lower.", "With r²SCAN, VASP also relaxed the states that are stable or nearly so in a larger supercell, of 128 atoms whose images lie 16.2 Å apart, and corrected them likewise. That changed their energies by +0.04 eV at +3, +0.04 eV at +2, +0.07 eV at +1 and +0.03 eV at 0. In that cell they and the perfect crystal were last relaxed with four k-points in place of one, which by itself changed their energies by up to 0.03 eV. DD-RSH-CAM wasn't run in that cell, and its energies at those charges are given the same changes. Any other charge takes the change of the nearest one that was repeated.", "As the Fermi level rises through the gap, the defect's charge goes from +2 to +1, then 0. (+2/+1) lies 0.42 eV above the valence-band top and 1.36 eV below the conduction-band bottom. (+1/0) lies 1.08 eV above the valence-band top and 0.71 eV below the conduction-band bottom. No negative state was found to be stable in the gap.", "Counting from the valence-band top, the study from r²SCAN's energies, in HSE06's gap of 1.7 eV, has (+2/+1) at 0.37 eV; (+1/0) at 1.06 eV. That puts (+2/+1) 1.28 eV and (+1/0) 0.60 eV below HSE06's conduction-band bottom.", "At a charge of +2, with two unpaired electrons and 67% of the atoms' spin on one W, it has 4 Al at 2.63 to 2.69 Å, 5 As at 2.81 to 2.84 Å and 1 Sb at 2.85 Å. At a charge of +1, with one unpaired electron and 66% of the atoms' spin on one W, it has 4 Al at 2.57 to 2.68 Å, 5 As at 2.84 to 2.88 Å and 1 Sb at 2.85 Å. At a charge of 0, it has 4 Al at 2.57 to 2.61 Å, 5 As at 2.85 Å and 1 Sb at 2.92 Å.", "The defect's own relaxation in DD-RSH-CAM gained 0.03 eV at +4, 0.03 eV at +3, 0.02 eV at +2, 0.02 eV at +1 and 0.02 eV at 0.", "At a charge of 0 the defect can capture a hole from the valence-band top, which frees 1.08 eV. The atoms then move, by 1.5 amu^½ Å in mass-weighted distance, and give 0.14 eV to phonons, so the emission peaks at 0.93 eV. Of that relaxation, 0.04 eV is the correction for the cell's size, mostly for the ions' polarisation beyond it. The motion and its forces are only those within the cell. By the forces that set off that motion, the phonons' mean energy is 40 meV, and so the Huang–Rhys factor is 3.7. That makes the band 0.18 eV wide at half its height in the cold, and 0.22 eV at 300 K. The two states' parabolas cross 1.5 eV up, which is the classical barrier to capture without light. Any error in DD-RSH-CAM's gap passes into these energies. The two charges' structures weren't found in matching places and orientations, and copies that are alike in the crystal can differ in energy in this supercell at its one k-point. So the final state was relaxed again from its copy nearest the initial structure, and ended 0.05 eV higher. The forces lead towards that copy, so the relaxation and distance above are to it. Stiff modes rule the phonons' mean energy, so the Huang–Rhys factor is a lower bound. This isn't the light of a transition within W's own d or f shells, which wasn't calculated. This hybrid's light, as it's calculated here, wasn't checked against measurement.", "Where W has a partly filled d or f shell, its levels are less sure, since its starting structures and spins come from semilocal functionals, and a hybrid too can misplace such a shell. No run was made at a negative charge, since the search stops where PBEsol shows no level of the defect's own for more electrons, so such a state isn't ruled out."]}, "run_times": ["HSE06 single point, with a search for lower states, in our DFT code, 2 runs (64 to 65 atoms): 145 to 1,298 s each on 8 vCPUs (AMD EPYC, Intel Xeon).", "HSE06 relaxation, with a search for lower states, in our DFT code, 7 runs (64 to 65 atoms): 131 to 3,147 s each on 8 vCPUs (AMD EPYC, Intel Xeon).", "HSE06 band edges of the host in our DFT code, 2 runs (16 atoms): 30 to 36 s each on 16 vCPUs (Intel Xeon).", "HSE06 relaxation of the host's own cell in our DFT code (16 atoms): 30 s on 8 vCPUs (AMD EPYC).", "DD-RSH-CAM single point, with a search for lower states, in our DFT code, 2 runs (64 to 65 atoms): 316 to 1,592 s each on 8 vCPUs (Intel Xeon).", "DD-RSH-CAM relaxation, with a search for lower states, in our DFT code, 7 runs (64 to 65 atoms): 217 to 1,198 s each on 8 vCPUs (AMD EPYC, Intel Xeon).", "DD-RSH-CAM band edges of the host in our DFT code (16 atoms): 49 s on 16 vCPUs (Intel Xeon).", "DD-RSH-CAM relaxation of the host's own cell in our DFT code (16 atoms): 45 s on 8 vCPUs (AMD EPYC).", "HSE06 single point of a reference in our DFT code (1 atoms): 14 s on 8 vCPUs (AMD EPYC).", "r²SCAN single point, with a search for lower states, in our DFT code, 4 runs (64 to 65 atoms): 60 to 227 s each on 8 vCPUs (Intel Xeon).", "r²SCAN single point of a reference in our DFT code (1 atoms): 4 s on 8 vCPUs (AMD EPYC).", "G₀W₀ of the host in our DFT code (16 atoms): 87 s on 16 vCPUs (Intel Xeon).", "G₀W₀ of a doped supercell in our DFT code (65 atoms): 154 s on 16 vCPUs (Intel Xeon)."]}